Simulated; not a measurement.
{"formula": "Sc3WO7", "space_group": "C222_1", "property": "effective masses", "method": {"name": "r²SCAN+U without spin–orbit coupling or phonons, as the bare bands' conductivity masses, averaged over each edge's carriers at 300 K", "program": "The DFT code and BoltzTraP2 26.3.1"}, "notes": ["A carrier's mass is the harmonic mean over directions.", "The distance to the next band is the least at one k-point, among the states within 0.1 eV of the edge.", "Spin–orbit coupling on its heavy atoms can change the masses markedly.", "The moments are held in their order, which a real crystal may have lost at 300 K. Another order, even of nearly the same energy, can halve or double a heavy mass.", "These masses can depend strongly on the U, and with the same U two codes differed by a quarter in one of our tests. Real carriers in such a crystal may hop as small polarons, which are left out.", "The remaining notes are on the crystal's structure and ground state.", "The gap in r²SCAN+U may be too narrow, but a U on Mo or W can also open a gap in a crystal that is really a metal.", "The magnetic orders were compared without spin–orbit coupling, which is strong on W, and can change which is lowest.", "r²SCAN+U can choose the wrong magnetic order, or give one to a crystal that really has none.", "A U can give moments to a compound with one d electron that really has none, as it does the metal SrVO₃, and VO₂, whose ions really pair."], "caution": "Some of these results are doubtful; see the notes after them.", "values": {"electron_mass_mₑ": 1.5, "electron_masses_by_direction_mₑ": {"along c": 1.1, "along b": 1.7, "along a": 2.1}, "electron_density_of_states_mass_mₑ": 1.4, "effective_density_of_conduction_states_at_300_K_per_cm3": 4.1e+19, "distance_to_the_next_conduction_band_of_its_spin_eV": 0.35, "hole_mass_mₑ": 5.9, "hole_masses_by_direction_mₑ": {"along b": 3.9, "along a": 6.2, "along c": 11}, "hole_density_of_states_mass_mₑ": 4.3, "effective_density_of_valence_states_at_300_K_per_cm3": 2.2e+20, "distance_to_the_next_valence_band_of_its_spin_eV": 0.08}, "structure": {"cell": {"a": 7.186, "b": 9.994, "c": 7.003}, "sites": [["Sc", "4a", 0.0388, 0, 0], ["Sc", "8c", 0.2306, 0.2637, 0.7556], ["W", "4a", 0.5041, 0, 0], ["O", "4b", 0, 0.1309, 0.25], ["O", "4b", 0, 0.5895, 0.25], ["O", "4b", 0, 0.8606, 0.25], ["O", "8c", 0.1915, 0.3689, 0.0398], ["O", "8c", 0.2111, 0.3769, 0.4696]], "relaxed_in": "r²SCAN+U (U = 3 eV on W)", "starting_structure": "a calculated one from the Alexandria database"}, "ground_state": {"method": "r²SCAN+U", "program": "dft", "energy_above_hull_meV_per_atom": 76, "magnetic_order": "antiferromagnetic", "kind_of_order_is_decided_in_this_method": false}, "notes_on_the_results": {"notes": ["The magnetic cell is twice as large as the crystal's primitive cell. That folds the bands, so the next band can be the same one, brought from another wavevector.", "The remaining notes are on the crystal's structure and ground state.", "The lowest calculated mixture of competing phases rests on the fitted energy of W, with which that metal's compounds are usually off by 0.1 eV for each of its atoms, and seldom by over 0.3. Alloys and other metal-rich compounds of W are left out in r²SCAN+U, and one of them might lower the mixture.", "In its magnetic order, a distortion shifts atoms by up to 0.01 Å, which is averaged out in the structure that is given.", "A U works against bonds between atoms of Mo or W, and favours moments in their place: in our tests with r²SCAN, it removed the pairs of MoO₂'s measured structure, and took the real La₂Mo₂O₇ from 9 to 67 meV per atom above the hull. Here such atoms have moments and lie near enough to bond, so those moments, the structure and any gap may be false, and the crystal may seem more stable than it is."], "on_the_method": {"known_error": "We have no test on magnets or on bands as narrow as its holes', whose masses depend strongly on the functional and the U, and whose real carriers often hop as small polarons."}}, "run_times": {"this_property": ["r²SCAN+U single point with band energies, 5 runs (44 atoms, 96 k-points, spin-polarised): from 1.7 min (bands at 40 k-points) to 8.4 min (bands at 320 k-points) on 16 vCPUs (AMD EPYC), summing to 24 min.", "BoltzTraP2, band interpolation and Boltzmann transport (44 atoms, 8 bands, 353 irreducible k-points): 4 s on 4 vCPUs (Intel Xeon).", "Together these used 6.4 vCPU-hours."]}}